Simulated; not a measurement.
{"formula": "Eu3Bi2S4F4", "space_group": "I4/mmm", "property": "band gap", "method": {"name": "HSE06, without phonons or spin–orbit coupling", "program": "dft", "known_error": "In our tests HSE06 left no gap in two magnets that are measured to have one of about 1 eV or more."}, "notes": ["The calculation keeps the crystal's symmetry, so it could miss a gap that needs orbitals or charges to order, or atoms to pair.", "The remaining notes are on the crystal's structure and ground state.", "r²SCAN puts Eu's filled 4f levels too high, which narrows the gap of a compound of divalent Eu or closes it, and its volume can be 5% too small."], "caution": "The crystal's structure or ground state is in some doubt; see the notes after the results.", "structure": {"cell": {"a": 4.044, "c": 32.041}, "sites": [["Eu", "2a", 0, 0, 0], ["Eu", "4e", 0, 0, 0.4076], ["Bi", "4e", 0, 0, 0.1994], ["S", "4e", 0, 0, 0.1194], ["S", "4e", 0, 0, 0.3005], ["F", "8g", 0, 0.5, 0.0427]], "relaxed_in": "r²SCAN+rVV10", "starting_structure": "a calculated one from the Open Quantum Materials Database"}, "values": {"band_gap_eV": 0.0}, "ground_state": {"method": "r²SCAN+rVV10", "program": "dft", "energy_above_hull_meV_per_atom": 16, "band_gap_eV": 0.0, "band_gap_with_spin_orbit_eV": 0.0, "magnetic_order": "ferromagnetic", "kind_of_order_is_decided_in_this_method": false}, "notes_on_the_results": {"notes": ["Neither spin has a gap at the Fermi level in HSE06.", "The remaining notes are on the crystal's structure and ground state.", "The magnetic order is undecided, since the lowest states are too close to rank with confidence.", "r²SCAN+rVV10 can choose the wrong magnetic order in a metal."]}, "run_times": {"this_property": ["HSE06 single point with band energies (13 atoms, 81 k-points, bands at 6 k-points, spin-polarised): 24 min on 16 vCPUs (AMD EPYC).", "HSE06 single point with band energies (13 atoms, 81 k-points, bands at 6 k-points, spin-polarised): 11 min on 32 vCPUs (AMD EPYC).", "PBEsol+U single point, 2 runs (13 atoms, 25 k-points, spin-polarised): 10 to 12 s each on 4 vCPUs (AMD EPYC).", "PBEsol+U search for the lowest filling of the orbitals (13 atoms, 25 k-points, spin-polarised, light settings): 30 s on 4 vCPUs (AMD EPYC).", "Together these used 12 vCPU-hours."]}}